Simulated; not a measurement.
{"formula": "ScAl", "space_group": "Pm-3m", "property": "relaxed structure and ground state", "method": {"name": "LAK", "program": "VASP 6.6.1", "in_general": "The crystal is relaxed with density functional theory in VASP, a plane-wave PAW code, using LAK, a meta-GGA functional, with spin. DFT starts from a learned potential's guess (PET-MAD or PET-OMat) where that lies near the starting structure, and from the starting structure too where the guess goes far. A few collinear magnetic orders are tried wherever a moment survives, and the relaxation keeps the starting symmetry unless such an order lowers it. All this is at 0 K, for perfectly ordered crystals, without zero-point energy, spin–orbit coupling, a Hubbard U or long-range dispersion forces. VASP gives the energies, forces and stresses, and our own optimiser moves the atoms and the cell, with the stress corrected for the finite cutoff."}, "values": {"volume_Å3_per_atom": 19.34, "density_g_per_cm3": 3.09, "formation_energy_eV_per_atom": -0.462, "band_gap_eV": 0.0, "magnetic_order": "none"}, "structure": {"cell": {"a": 3.382}, "sites": [["Sc", "1a", 0, 0, 0], ["Al", "1b", 0.5, 0.5, 0.5]], "relaxed_in": "LAK", "starting_structure": "a calculated one from the Materials Project", "before_relaxation": {"space_group": "Pm-3m", "cell": {"a": 3.37}, "sites": [["Sc", "1a", 0, 0, 0], ["Al", "1b", 0.5, 0.5, 0.5]]}}, "notes_on_the_results": {"notes": ["Relaxed ScAl: space group Pm-3m, 2 atoms in the primitive cell, 19.34 Å³ per atom, 3.09 g/cm³", "Neighbours: Sc has 8 Al at 2.93 Å and 6 Sc at 3.38 Å. Al has 8 Sc at 2.93 Å [cube]. The shortest Al–Al distance is 3.38 Å.", "Formation energy: −0.462 eV per atom, from hcp Sc (space group P6_3/mmc, ferromagnetic in LAK, unlike the real metal) and fcc Al (space group Fm-3m).", "Magnetism: no moments. No lower state came from starting with parallel spins.", "Band gap (LAK): none, so it is a metal. The density of states at the Fermi level, averaged over about 0.1 eV, is 0.34 per eV per atom."]}, "run_times": {"this_calculation": ["VASP, LAK single point, 3 runs (2 atoms, light settings): from 19 s (11×11×11 k-mesh) to 35 s (11×11×11 k-mesh, spin-polarised) on 4 vCPUs (AMD EPYC), summing to 74 s.", "The learned potential PET-OMat, finite-difference Hessian to precondition DFT's relaxation, 2 runs (2 atoms): 8 to 9 s each on 4 vCPUs.", "VASP, LAK relaxation, 2 runs (2 atoms, 3 steps): 64 s (1,372 k-points) and 77 s (2,916 k-points) on 4 vCPUs (AMD EPYC).", "VASP, LAK single point with band energies (2 atoms, 1,024 k-points, bands at 118 k-points): 47 s on 4 vCPUs (AMD EPYC).", "Together these used 19 vCPU-minutes."]}}